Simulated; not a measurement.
{"formula": "Al2TeSe4", "space_group": "I4/m", "property": "quasiparticle band gap", "method": {"name": "G₀W₀ from r²SCAN, without phonons or spin–orbit coupling, but for the values that name the coupling", "program": "dft", "known_error": "In our tests on 16 semiconductors with heavy atoms, none an oxide, G₀W₀ from r²SCAN missed the measured band gap by 0.2 eV on average without spin–orbit coupling, and by 0.13 with it."}, "notes": ["For the gap with spin–orbit coupling, each band edge is moved as the coupling moves it in r²SCAN.", "The DFT code gives the quasiparticle levels, and our own scripts extrapolate them in plane waves and k-points and interpolate them onto a denser mesh of k-points.", "Coordinates of k are in the reciprocal axes of the conventional cell."], "structure": {"cell": {"a": 7.548, "c": 6.352}, "sites": [["Al", "4d", 0, 0.5, 0.25], ["Te", "2a", 0, 0, 0], ["Se", "8h", 0.1731, 0.3332, 0]], "relaxed_in": "r²SCAN+rVV10", "starting_structure": "a calculated one, made by putting other elements into a structure from the Materials Project or the Crystallography Open Database and relaxing it with the learned potential PET-OMat"}, "values": {"band_gap_eV": 2.52, "gap_type": "indirect", "valence_top_at": "near k = (0, 0, 0.5)", "conduction_bottom_at": "zone-boundary point k = (1, 0, 0)", "least_direct_gap_eV": 2.89, "least_direct_gap_at": "near k = (0, 0, 0.58)", "numerical_error_eV": 0.05, "quasiparticle_weight_at_valence_top": 0.77, "quasiparticle_weight_at_conduction_bottom": 0.78, "gap_between_the_same_states_in_r²SCAN_eV": 1.71, "gap_between_the_same_states_with_bare_exchange_eV": 7.3, "band_gap_with_spin_orbit_eV": 2.42, "least_direct_gap_with_spin_orbit_eV": 2.78}, "ground_state": {"method": "r²SCAN+rVV10", "program": "dft", "energy_above_hull_meV_per_atom": 0, "band_gap_eV": 1.69, "band_gap_with_spin_orbit_eV": 1.58, "magnetic_order": "none"}, "notes_on_the_results": {"notes": ["G₀W₀ starts from r²SCAN without rVV10, whose gap on this structure is 1.70 eV.", "On 64 k-points, with the screening and the empty bands cut off at 100 eV, G₀W₀'s gap is an unconverged 2.49 eV. Extrapolating the mesh, from 32 and 64 points, changes that by 0.00 eV. Extrapolating the basis, by runs with harder PAW files and cutoffs of up to 260 eV on a coarser mesh, and by a remainder that is fitted to higher cutoffs in small cells, changes it by +0.04 eV. The numerical error is about ±0.05 eV, mostly from the basis."]}, "run_times": {"this_property": ["G₀W₀@r²SCAN quasiparticle energies with their ground state, 5 runs (7 atoms): from 5 s (4 k-points, 454 bands, 100 eV screening cutoff) to 81 s (4 k-points, 1,774 bands, 260 eV screening cutoff) on 4 vCPUs (AMD EPYC), summing to 2.4 min.", "G₀W₀@r²SCAN quasiparticle energies with their ground state (7 atoms, 4×4×4 k-mesh, 454 bands, 100 eV screening cutoff): 10 s on 16 vCPUs (AMD EPYC).", "r²SCAN+rVV10 single point with band energies, 2 runs (7 atoms, 45 k-points): 4 s (bands at 10 k-points) and 6 s (bands at 3 k-points) on 4 vCPUs.", "r²SCAN single point, 2 runs (7 atoms): 7 s (45 k-points) and 8 s (6×6×6 k-mesh) on 4 vCPUs (AMD EPYC).", "r²SCAN single point with band energies, 3 runs (7 atoms, 45 k-points): from 6 s (bands at 20 k-points) to 11 s (bands at 55 k-points) on 4 vCPUs (AMD EPYC), summing to 23 s.", "r²SCAN+SOC single point with band energies (7 atoms, 45 k-points, with a search for the band edges over many further k-points): 10 s on 16 vCPUs (AMD EPYC).", "r²SCAN single point with band energies (7 atoms, 45 k-points, bands at 3 k-points): 3 s on 4 vCPUs (AMD EPYC).", "Together these used 18 vCPU-minutes."]}}